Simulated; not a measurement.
{"formula": "RhSnTe4", "space_group": "C2/m", "property": "orbital make-up of the electronic states", "method": {"name": "r²SCAN+rVV10, with Löwdin's projections of the states", "program": "our DFT code", "known_error": "In our tests on 61 crystals, our DFT code and VASP agreed within 0.05 eV on a centre and 1 point on a share nine times in ten, but another choice of orbitals often changes a share by 10 to 60% of itself, and typically moves a centre by 0.1 eV, or by 0.3 for an early metal's d and 0.7 for a metal's p."}, "notes": ["Our DFT code projects the states on free atoms' orbitals, made orthogonal by Löwdin's method, and our own script averages over energy, so counts and shares are approximate.", "A shell's centre is the mean energy of the middle 80% of its filled states, over all its element's atoms, and its marks are the means around their 10% and 90% points. Its count includes its share of the bonds, so a formally empty shell has one too.", "Energies are from the Fermi level, and states are counted down to −12 eV, or −17 for Sn 5s, Sn 5p, Te 5s and Te 5p. A shell may have gaps between its marks, so its centre is a mean and needn't be a level. Weight in a distant band can pull a mark far out, and the centre too.", "Densities of states are of both spins, and are converged to about 5%, except beside narrow peaks and in dips. Those at the Fermi level are averaged over about 0.1 eV, so beside a steep edge they take in its tail.", "The rest of the states lies in shells that aren't named, such as most elements' outer s, or in no orbital, as between the atoms. Most metals' empty p shells aren't projected on, so their neighbours' counts and shares take in part of that weight.", "These states are calculated without spin–orbit coupling, which would split Sn 5p and Te 5p."], "values": {"filled_shells": {"Rh 4d": {"electrons_per_atom": 8.3, "centre_eV": -2.65, "lower_mark_eV": -4.5, "upper_mark_eV": -1.0}, "Sn 5s": {"electrons_per_atom": 1.5, "centre_eV": -7.38, "lower_mark_eV": -12.1, "upper_mark_eV": -3.1}, "Sn 5p": {"electrons_per_atom": 2.3, "centre_eV": null, "lower_mark_eV": null, "upper_mark_eV": -1.2}, "Te 5s": {"electrons_per_atom": 1.8, "centre_eV": -11.15, "lower_mark_eV": -12.4, "upper_mark_eV": -6.8}, "Te 5p": {"electrons_per_atom": 4.1, "centre_eV": -2.75, "lower_mark_eV": -5.4, "upper_mark_eV": -0.6}}, "states_at_the_fermi_level_per_eV_per_atom": 0.47, "mean_states_per_eV_per_atom_in_ranges_from_the_fermi_level": {"−1.5 to 0 eV": 0.79, "−0.3 to 0 eV": 0.54, "0 to 0.3 eV": 0.36, "0 to 1.5 eV": 0.32}, "shares_at_the_fermi_level_percent": {"Te 5p": 83, "Rh 4d": 10, "Sn 5p": 3, "Te 5s": 1, "Sn 5s": 1, "the rest": 2}, "states_at_the_fermi_level_per_eV_per_atom_of_its_element": {"Rh 4d": 0.29, "Sn 5s": 0.018, "Sn 5p": 0.074, "Te 5s": 0.01, "Te 5p": 0.59}}, "structure": {"cell": {"a": 12.271, "b": 3.95, "c": 7.148, "beta": 103.07}, "sites": [["Rh", "2a", 0, 0, 0], ["Sn", "2d", 0, 0.5, 0.5], ["Te", "4i", 0.1364, 0, 0.347], ["Te", "4i", 0.3789, 0, 0.1001]], "relaxed_in": "r²SCAN+rVV10", "starting_structure": "a calculated one from the Alexandria database"}, "ground_state": {"method": "r²SCAN+rVV10", "program": "our DFT code", "energy_above_hull_meV_per_atom": 50, "magnetic_order": "none"}, "notes_on_the_results": {"notes": ["Part of Sn 5p lies far down, among the s bands, which pull its lower mark down to −11.5 eV, and can pull its centre too, which comes out at −4.56 eV, so neither is given as a value.", "Within 1.5 eV of the Fermi level the density of states, per eV and atom and averaged over about 0.1 eV, is highest (1.00) at the lower end of that range. Within 1.5 eV of the Fermi level it is lowest (0.17) at +0.55 eV."]}, "run_times": {"this_property": ["Our DFT code, r²SCAN+rVV10 single point with density of states (6 atoms, 500 k-points, 3,240-point k-mesh for the density of states): 29 s on 16 vCPUs (AMD EPYC)."]}}